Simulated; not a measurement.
{"formula": "MoMnPd4", "space_group": "P4/mmm", "property": "magnetic ground state among collinear orders", "method": {"name": "r²SCAN", "program": "dft", "known_error": "On metals of V to Ni other than oxides and halides in our tests, it told rightly whether a magnet has a net moment or is an antiferromagnet in 82 of 96, made strong magnets' net moments 14% too large on average, and gave moments to 13 of 22 that have no magnetic order. Its competing phases and elements may have used any of our builds. Put on one zero, their energies agreed within 0.13 meV per atom in nine of ten, but about one magnetic run in fifty ended in another state."}, "notes": ["The moments are spins alone, and a site's is that within a sphere whose radius is about 0.4 of its atom's shortest bond.", "Plain r²SCAN's moments in the antiferromagnetic metals that we tested were about right where the measured ones are large, but 1 to 2 μB too high where those are about 2 μB or less. Plain r²SCAN also gives moments, small or large, to many metals that have no magnetic order."], "caution": "Some of these results are doubtful; see the notes after them.", "values": {"magnetic_order": "antiferromagnetic", "kind_of_order_is_decided_in_this_method": true, "net_moment_μB_per_formula_unit": 0.0, "site_moments_μB": {"Mn": [4.04, -4.04]}, "list_of_orders": [{"order": "the ground state's order (spins opposed in all of the Mn–Mn pairs at 2.79 Å, none at 3.94 Å and all at 11.52 Å)", "energy_meV_per_magnetic_atom": -177}, {"order": "spins opposed in all of the Mn–Mn pairs at 2.79 Å, none at 3.94 Å and none at 11.52 Å", "energy_meV_per_magnetic_atom": -170}, {"order": "spins opposed in half of the Mn–Mn pairs at 2.79 Å, half at 3.94 Å and none at 11.52 Å", "energy_meV_per_magnetic_atom": -56}, {"order": "spins opposed in half of the Mn–Mn pairs at 2.79 Å, all at 3.94 Å and all at 11.52 Å", "energy_meV_per_magnetic_atom": -38}, {"order": "parallel spins", "energy_meV_per_magnetic_atom": 0}]}, "structure": {"cell": {"a": 2.772, "c": 11.565}, "sites": [["Mo", "1a", 0, 0, 0], ["Mn", "1d", 0.5, 0.5, 0.5], ["Pd", "2g", 0, 0, 0.3425], ["Pd", "2h", 0.5, 0.5, 0.1655]], "relaxed_in": "r²SCAN", "starting_structure": "a calculated one from the Alexandria database"}, "ground_state": {"method": "r²SCAN", "program": "dft", "energy_above_hull_meV_per_atom": 16}, "notes_on_the_results": {"notes": ["By their coarse meshes of k-points, the list's energies can be several meV off.", "Spins are opposed in all of the Mn–Mn pairs at 2.77 Å and in none at 3.92 Å. The spins form alternating (111) layers, 1.9 Å apart.", "This is the lowest state found from eight collinear starts. The list's distances and energies, per Mn, are from rougher runs with fewer k-points, on the structure relaxed from parallel spins. With the two compared states relaxed and with the full k-points, this state lies 177 meV per Mn below parallel spins. The list leaves out further states, from −32 up."]}}